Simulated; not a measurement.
{"formula": "Ba2PdUS5", "space_group": "Cmc2_1", "property": "magnetic ground state among collinear orders", "method": {"name": "r²SCAN+rVV10", "program": "dft", "known_error": "On compounds of Ce, Yb and the actinides in our tests, it told rightly whether a magnet has a net moment or is an antiferromagnet in 29 of 41, and gave moments to 30 of 43 that have no magnetic order. Its competing phases and elements may have used any of our builds. Put on one zero, their energies agreed within 0.13 meV per atom in nine of ten, but about one magnetic run in fifty ended in another state."}, "notes": ["The moments are spins alone, and a site's is that within a sphere whose radius is about 0.4 of its atom's shortest bond.", "A label such as S1 counts that element's sites, in the structure's order.", "The values with spin–orbit coupling rest on a further run, with no atom moved and the spins started along c. All the others leave it out. A small change in an actinide's spin doesn't show that the coupling matters little.", "The polarisation is averaged over about 0.1 eV.", "A partly filled 5f shell has several states in r²SCAN, and a calculation can end in one that is up to 0.1 eV per atom above the lowest, with another gap and another ranking of the magnetic orders.", "The moments on uranium are the spins alone, without the orbital moment, which opposes the spin and is usually as large or larger. The real moments on uranium, and their order, may be quite different, or they may vanish.", "r²SCAN puts the filled 5f levels of uranium too high and the empty ones too low, which can close a gap, and then makes its magnetic order and spin polarisation unreliable.", "r²SCAN+rVV10 can give a metal moments that are too large, or that the real one lacks, and can choose the wrong order."], "caution": "Some of these results are doubtful; see the notes after them.", "structure": {"cell": {"a": 4.078, "b": 17.655, "c": 12.731}, "sites": [["Ba", "4a", 0, 0.1195, 0], ["Ba", "4a", 0, 0.1194, 0.3581], ["Pd", "4a", 0, 0.4473, 0.2598], ["U", "4a", 0, 0.1906, 0.6768], ["S", "4a", 0, 0.0385, 0.674], ["S", "4a", 0, 0.3035, 0.0366], ["S", "4a", 0, 0.3037, 0.3166], ["S", "4a", 0, 0.3378, 0.6783], ["S", "4a", 0, 0.501, 0.4301]], "relaxed_in": "r²SCAN+rVV10", "starting_structure": "a calculated one from the Alexandria database"}, "values": {"magnetic_order": "ferromagnetic", "kind_of_order_is_decided_in_this_method": false, "net_moment_μB_per_formula_unit": 1.26, "magnetisation_T": 0.064, "site_moments_μB": {"Pd": -0.12, "U": 1.52, "S1": -0.07, "S2": -0.06, "S3": -0.07, "S4": -0.06}, "spin_polarisation_at_fermi_level_percent": 36, "with_spin_orbit": {"sizes_of_spin_moments_μB": {"U": 1.33}, "net_spin_moment_μB_per_formula_unit": 1.09}, "without_it_on_the_same_k_points": {"sizes_of_spin_moments_μB": {"U": 1.53}, "net_spin_moment_μB_per_formula_unit": 1.38}, "list_of_orders": [{"order": "parallel spins", "energy_meV_per_magnetic_atom": 0}, {"order": "spins opposed in none of the U–U pairs at 4.08 Å, all at 7.01 Å and all at 9.06 Å", "energy_meV_per_magnetic_atom": 0.3}, {"order": "spins opposed in none of the U–U pairs at 4.08 Å, half at 7.01 Å and none at 9.06 Å", "energy_meV_per_magnetic_atom": 0.6}, {"order": "spins opposed in none of the U–U pairs at 4.08 Å, all at 7.01 Å and none at 9.06 Å", "energy_meV_per_magnetic_atom": 1.1}, {"order": "spins opposed in all of the U–U pairs at 4.08 Å, half at 7.01 Å and half at 9.06 Å", "energy_meV_per_magnetic_atom": 50}]}, "ground_state": {"method": "r²SCAN+rVV10", "program": "dft", "energy_above_hull_meV_per_atom": 72}, "notes_on_the_results": {"notes": ["By their coarse meshes of k-points, the list's energies can be several meV off.", "The magnetic order is undecided, since the lowest states are too close to rank with confidence. One of them has opposed spins and no net moment, and the values are for another.", "This is the lowest state found from nine collinear starts. The list's distances and energies, per U, are from rougher runs with fewer k-points, on the structure relaxed from parallel spins. With the full k-points, and relaxed only where that promised a gain, the best other state lies 0.2 meV per U higher. The list leaves out further states, from +1.1 up."]}}